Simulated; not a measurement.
{"formula": "Y2MgNiO6", "space_group": "R-3", "property": "orbital make-up of the electronic states", "method": {"name": "r²SCAN+U (U = 2.4 eV on Ni), with Löwdin's projections of the states", "program": "our DFT code", "known_error": "In our tests on eleven compounds of Cr to Ni, VASP's U, which acts on other orbitals than our DFT code's, gave the d states 1 to 9 points more of the valence edge, in one made the lowest empty state another band's, and moved the d states' centre up by up to 0.4 eV and the anion's p down by up to 0.6 in the five where those were compared, while another choice of orbitals often changes a share by 10 to 60% of itself."}, "notes": ["Our DFT code projects the states on free atoms' orbitals, made orthogonal by Löwdin's method, and our own script averages over energy, so counts and shares are approximate.", "A shell's centre is the mean energy of the middle 80% of its filled states, over all its element's atoms, and its marks are the means around their 10% and 90% points. Its count includes its share of the bonds, so a formally empty shell has one too.", "What a shell has below the lowest energy that is counted, as in the 2s bands of N, O and F, is left out, so its count can be short.", "Energies are from the valence-band top, and states are counted down to −12 eV. A shell may have gaps between its marks, so its centre is a mean and needn't be a level. Weight in a distant band can pull a mark far out, and the centre too.", "The U lowers the filled states of the shell that it acts on and raises the empty ones, so these figures depend on its size.", "The shares of the highest filled and the lowest empty state are means over any states that are degenerate with them. Those within 0.3 eV can differ, since a flatter band nearby can outweigh that state.", "The rest of the states lies in shells that aren't named, such as most elements' outer s, or in no orbital, as between the atoms. Most metals' empty p shells aren't projected on, so their neighbours' counts and shares take in part of that weight.", "The d shell of Y is wide enough to take in part of the neighbours' states, so its weight in the filled states can be too high.", "The remaining notes are on the crystal's structure and ground state.", "In a compound of low-spin Fe, Co or Ni without moments, the gap in r²SCAN+U can be too wide as well as too narrow."], "values": {"filled_shells": {"Y 4d": {"electrons_per_atom": 1.2, "centre_eV": -2.66, "lower_mark_eV": -5.0, "upper_mark_eV": -0.9}, "Ni 3d": {"electrons_per_atom": 7.9, "centre_eV": -3.79, "lower_mark_eV": -5.2, "upper_mark_eV": -1.1}, "O 2p": {"electrons_per_atom": 5.0, "centre_eV": -2.28, "lower_mark_eV": -4.9, "upper_mark_eV": -0.6}}, "shares_within_0.3_eV_of_the_valence_band_top_percent": {"O 2p": 95, "Ni 3d": 3, "Y 4d": 1, "the rest": 2}, "shares_within_0.3_eV_of_the_conduction_band_bottom_percent": {"Ni 3d": 48, "O 2p": 43, "Y 4d": 3, "the rest": 7}, "shares_of_the_highest_filled_state_percent": {"O 2p": 99, "the rest": 1}, "shares_of_the_lowest_empty_state_percent": {"Ni 3d": 49, "O 2p": 40, "Y 4d": 2, "the rest": 9}}, "structure": {"cell": {"a": 5.397, "c": 12.59}, "sites": [["Y", "6c", 0, 0, 0.2573], ["Mg", "3a", 0, 0, 0], ["Ni", "3b", 0, 0, 0.5], ["O", "18f", 0.0209, 0.4244, 0.2501]], "relaxed_in": "r²SCAN+U (U = 2.4 eV on Ni)", "starting_structure": "a calculated one from the Alexandria database"}, "ground_state": {"method": "r²SCAN+U", "program": "our DFT code", "energy_above_hull_meV_per_atom": 53, "magnetic_order": "none"}, "run_times": {"this_property": ["Our DFT code, r²SCAN+U single point with density of states (10 atoms, 6×6×6 k-mesh, 13×13×13 k-mesh for the density of states): 16 s on 16 vCPUs (Intel Xeon)."]}}